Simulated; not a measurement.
{"formula": "ZrTeSe", "space_group": "P3m1", "property": "orbital make-up of the electronic states", "method": {"name": "r²SCAN+rVV10, with Löwdin's projections of the states", "program": "our DFT code", "known_error": "In our tests on 61 crystals, our DFT code and VASP agreed within 0.05 eV on a centre and 1 point on a share nine times in ten, but another choice of orbitals often changes a share by 10 to 60% of itself, and typically moves a centre by 0.1 eV, or by 0.3 for an early metal's d and 0.7 for a metal's p."}, "notes": ["Our DFT code projects the states on free atoms' orbitals, made orthogonal by Löwdin's method, and our own script averages over energy, so counts and shares are approximate.", "A shell's centre is the mean energy of the middle 80% of its filled states, over all its element's atoms, and its marks are the means around their 10% and 90% points. Its count includes its share of the bonds, so a formally empty shell has one too.", "Energies are from the Fermi level, and states are counted down to −17 eV. A shell may have gaps between its marks, so its centre is a mean and needn't be a level. Weight in a distant band can pull a mark far out, and the centre too.", "Densities of states are of both spins, and are converged to about 5%, except beside narrow peaks and in dips. Those at the Fermi level are averaged over about 0.1 eV, so beside a steep edge they take in its tail.", "The rest of the states lies in shells that aren't named, such as most elements' outer s, or in no orbital, as between the atoms. Most metals' empty p shells aren't projected on, so their neighbours' counts and shares take in part of that weight.", "These states are calculated without spin–orbit coupling, which would split Se 4p and Te 5p."], "caution": "The crystal's structure or ground state is in some doubt; see the notes after the results.", "structure": {"cell": {"a": 3.892, "c": 6.49}, "sites": [["Zr", "1a", 0, 0, 0], ["Te", "1b", "1/3", "2/3", 0.2857], ["Se", "1c", "2/3", "1/3", 0.7734]], "relaxed_in": "r²SCAN+rVV10", "starting_structure": "a calculated one, made by putting other elements into a structure from the Materials Project or the Crystallography Open Database and relaxing it with the learned potential PET-OMat"}, "values": {"filled_shells": {"Zr 4d": {"electrons_per_atom": 2.8, "centre_eV": null, "lower_mark_eV": null, "upper_mark_eV": -1.5}, "Te 5s": {"electrons_per_atom": 1.8, "centre_eV": -11.08, "lower_mark_eV": -11.6, "upper_mark_eV": -8.3}, "Te 5p": {"electrons_per_atom": 4.4, "centre_eV": -2.58, "lower_mark_eV": -4.4, "upper_mark_eV": -1.2}, "Se 4p": {"electrons_per_atom": 4.5, "centre_eV": -3.43, "lower_mark_eV": -4.7, "upper_mark_eV": -1.7}}, "states_at_the_fermi_level_per_eV_per_atom": 0.063, "mean_states_per_eV_per_atom_in_ranges_from_the_fermi_level": {"−1.5 to 0 eV": 0.33, "−0.3 to 0 eV": 0.046, "0 to 0.3 eV": 0.24, "0 to 1.5 eV": 0.54}, "shares_at_the_fermi_level_percent": {"Zr 4d": 67, "Se 4p": 16, "Te 5p": 12, "the rest": 4}, "states_at_the_fermi_level_per_eV_per_atom_of_its_element": {"Zr 4d": 0.13, "Te 5s": 0.001, "Te 5p": 0.023, "Se 4p": 0.03}}, "ground_state": {"method": "r²SCAN+rVV10", "program": "our DFT code", "energy_above_hull_meV_per_atom": 3, "magnetic_order": "none"}, "notes_on_the_results": {"notes": ["Part of Zr 4d lies far down, among the s bands, which pull its lower mark down to −8.5 eV, and can pull its centre too, which comes out at −3.31 eV, so neither is given as a value.", "Within 1.5 eV of the Fermi level the density of states, per eV and atom and averaged over about 0.1 eV, is highest (1.09) at +0.80 eV. It stays above half of that from +0.53 to +1.03 eV. Within 1.5 eV of the Fermi level it is lowest (0.036) at −0.10 eV.", "The remaining notes are on the crystal's structure and ground state.", "The ground state's bands, in r²SCAN+rVV10, touch or overlap only slightly, and that functional can close a real gap.", "Spin–orbit coupling takes the ground state's density of states at the Fermi level from 0.06 to 0.12 per eV per atom."]}, "run_times": {"this_property": ["Our DFT code, r²SCAN+rVV10 single point with density of states (3 atoms, 726 k-points, 3,610-point k-mesh for the density of states): 43 s on 4 vCPUs (AMD EPYC)."]}}